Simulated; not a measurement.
{"formula": "HfRuSn", "space_group": "Pnma", "property": "electric field gradients and quadrupole couplings", "method": {"name": "r²SCAN", "program": "dft", "known_error": "In our tests on 74 crystals, 83 quadrupole couplings of various elements lay typically 10% from the measured ones, and within 25% four times in five, though small ones can be far off."}, "notes": ["The gradients are for atoms at rest. Vzz is the tensor's principal value of largest size. A coupling is the size of eQVzz/h, for the isotope's tabulated quadrupole moment Q (Stone, IAEA, INDC(NDS)-0833, 2021).", "Spin–orbit coupling is left out, which can move the gradients at and beside Hf and Sn. In our tests it moved some heavy elements' by next to nothing, and Bi's in Bi₂Se₃ by over half."], "caution": "Some of these results are doubtful; see the notes after them.", "structure": {"cell": {"a": 6.685, "b": 4.535, "c": 7.573}, "sites": [["Hf", "4c", -0.0099, 0.25, 0.2325], ["Ru", "4c", 0.1514, 0.25, 0.5578], ["Sn", "4c", 0.2531, 0.25, 0.9002]], "relaxed_in": "r²SCAN", "starting_structure": "a guess, made by putting other elements into a known structure and scaling its cell"}, "values": {"sites": {"Hf": {"Vzz_1e21_V_per_m2": -16.7, "asymmetry": 0.33, "Vzz_axis": "at 13° to its shortest bond (to Ru)", "isotope": "177Hf", "quadrupole_coupling_size_MHz": 1362, "highest_NQR_line_MHz": 289}, "Ru": {"Vzz_1e21_V_per_m2": -7.53, "asymmetry": 0.75, "isotope": "101Ru", "quadrupole_coupling_size_MHz": 83.7, "highest_NQR_line_MHz": 23.1}, "Sn": {"Vzz_1e21_V_per_m2": 11.1, "asymmetry": 0.18}}}, "ground_state": {"method": "r²SCAN", "program": "dft", "energy_above_hull_meV_per_atom": 137, "magnetic_order": "none"}, "notes_on_the_results": {"notes": ["At Ru and Sn, a coarser mesh of k-points may change the gradient by up to a quarter, or by 0.04 × 10²¹ V/m² where it is small.", "The remaining notes are on the crystal's structure and ground state.", "The crystal's relaxation moved far from the starting structure."]}, "run_times": {"this_property": ["r²SCAN single point with electric field gradients, 2 runs (12 atoms): 21 s (840 k-points) and 25 s (400 k-points) on 16 vCPUs (Intel Xeon)."]}}